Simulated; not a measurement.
{"material": "amorphous Hf₂₈Al₂₁Zr₂₁Te₃₀ oxide", "family": "optical oxide films and glasses", "design": {"base": "Zr", "second": "Al", "second_percent": 21, "third": "Hf", "third_percent": 28, "fourth": "Te", "fourth_percent": 30}, "nominal_atomic_percent": {"Al": 7.25, "Hf": 9.67, "O": 65.46, "Te": 10.36, "Zr": 7.25}, "method": "One cell of this glass, which learned potentials quenched from the melt and DFT then relaxed. One cell's values scatter about the glass's. Springs kept the hot anions from pairing. So fast a quench leaves more disorder than a real glass has, and the composition may really crystallise or unmix. VASP then calculated the cells in r²SCAN+rVV10 at one k-point, without spin. A cell counts as relaxed if no force is over 0.15 eV/Å. A learned potential proposes how the ions follow a strain or a field, and directions in which it slides are pinned. That can leave one cell's modulus a fifth too high. The moduli are Voigt's averages, an upper bound. Neighbours are counted within 1.32 times the cation's usual distance to its three nearest anions, and their means are over the cations. The mean bond length averages each kind of bond's median. The formation energy is from the elements' crystals and molecules, whose runs had their own cutoff and k-meshes, with no correction. The electrons' responses are plain r²SCAN's. The spectrum is of independent electrons on a finer mesh, with the empty bands raised by HSE06's shift. Tauc's line is fitted where α is 30,000 to 200,000 per cm, and no gap is given where it ends well below the cells' lowest transitions. The index is at 633 nm, from ε∞ in a finite field, with that spectrum's dispersion.", "check_against_measurements": {"summary": "Against measurements on dense films and bulk glasses of oxides and oxynitrides, this method's mean error, and its root-mean-square error in a change, were: density 1% low and 5% (45 cases); Young's modulus 18% low and 21% (29 cases); index 1% high and 3% (34 cases); dielectric constant κ 3% low and 37% (76 cases); Tauc gap 13% low and 23% (31 cases, and 1 with no value). Over amorphous materials of all sorts, they were 1% high and 2% for 50 bond lengths, and 1% high and 13% for 53 coordination numbers. No formation energy or thermal conductivity was compared.", "properties": {"density": {"bar": "met", "least_change_taken_as_resolved": "12%"}, "Young's modulus": {"bar": "missed, with an error in a change of 21% (23% among films), against a bar of 11% and 64% for predicting no change", "least_change_taken_as_resolved": "26%"}, "refractive index": {"bar": "missed, with an error in a change of 4.1% among films, against a bar of 3.5% and 19% for predicting no change", "least_change_taken_as_resolved": "7%"}, "dielectric constant κ": {"bar": "missed, with an error in a change of 37% (45% among films), against a bar of 15% and 90% for predicting no change", "least_change_taken_as_resolved": "57%"}, "Tauc gap": {"bar": "missed, with an error in a change of 23%, against a bar of 9% and 39% for predicting no change", "least_change_taken_as_resolved": "26%"}, "mean bond length": {"bar": "missed, with an error in a change of 2.7% among films, against a bar of 2% and 22% for predicting no change", "least_change_taken_as_resolved": "4%"}, "mean coordination number": {"bar": "missed, with an error in a change of 13% (15% among films), against a bar of 10% and 69% for predicting no change", "least_change_taken_as_resolved": "17%"}}}, "atoms_in_the_cell": {"Al": 8, "Hf": 10, "O": 68, "Te": 11, "Zr": 7}, "density_g_per_cm3": 5.969, "youngs_modulus_gpa": 85.843, "mean_coordination": 5.139, "mean_bond_length_angstrom": 2.011, "formation_energy_ev_per_atom": -2.769, "static_dielectric_constant": 15.416, "refractive_index": 2.017, "tauc_gap_ev": 4.076, "bulk_modulus_gpa": 67.038, "shear_modulus_gpa": 33.361, "electronic_dielectric_constant": 3.917, "hse06_gap_between_levels_at_gamma_ev": 4.021, "failures": [], "structure_from_the_learned_potential": {"cubic_cell_side_angstrom": 11.246, "positions_angstrom": {"Al": [[8.142, 8.654, 1.459], [8.108, 5.828, 7.793], [1.721, 4.035, 0.616], [9.956, 3.909, 1.13], [6.202, 1.916, 4.329], [3.137, 10.194, 7.053], [7.533, 5.787, 11.041], [1.907, 1.226, 5.545]], "Hf": [[1.89, 6.595, 1.95], [0.477, 8.545, 8.9], [6.846, 3.113, 1.692], [2.843, 5.709, 8.374], [0.488, 1.2, 0.565], [5.9, 3.755, 7.569], [11.002, 5.505, 9.905], [7.055, 4.687, 4.645], [1.074, 7.249, 5.475], [5.459, 6.61, 2.48]], "O": [[4.782, 3.22, 1.06], [4.424, 0.682, 11.186], [10.244, 3.441, 9.213], [9.781, 9.713, 8.725], [10.452, 0.081, 1.721], [1.664, 8.146, 3.483], [6.846, 4.075, 11.011], [1.372, 6.787, 9.285], [6.838, 5.041, 2.424], [6.378, 8.944, 9.221], [8.287, 9.784, 11.211], [9.625, 10.886, 6.438], [5.234, 5.495, 4.332], [9.245, 4.934, 11.094], [3.702, 0.334, 8.455], [1.403, 1.599, 7.236], [0.26, 5.043, 5.705], [7.516, 2.939, 3.621], [6.813, 0.365, 4.818], [3.906, 7.445, 8.909], [2.046, 2.828, 4.814], [7.083, 1.313, 10.981], [2.471, 8.917, 5.681], [0.735, 0.289, 4.586], [0.718, 5.814, 0.504], [3.958, 3.961, 6.651], [8.747, 2.594, 1.077], [10.069, 4.647, 2.675], [2.016, 11.067, 1.219], [4.762, 9.497, 7.104], [9.89, 5.505, 7.777], [0.172, 2.155, 2.586], [3.742, 5.907, 1.643], [5.558, 2.273, 8.999], [10.165, 7.281, 9.715], [7.914, 10.377, 2.445], [6.823, 5.372, 6.642], [0.651, 6.138, 3.626], [8.448, 6.015, 4.613], [1.847, 4.397, 2.343], [3.209, 0.132, 5.731], [1.073, 4.476, 8.334], [1.873, 9.693, 8.168], [0.645, 9.448, 10.76], [8.107, 7.377, 0.237], [5.826, 6.338, 0.381], [6.397, 2.943, 5.826], [9.629, 8.073, 2.139], [4.587, 2.805, 3.991], [9.952, 1.008, 10.604], [5.93, 1.385, 2.396], [4.752, 4.907, 8.918], [7.463, 6.335, 9.352], [2.373, 2.331, 0.684], [2.639, 8.297, 1.049], [2.514, 6.339, 6.554], [0.134, 3.296, 0.274], [6.749, 8.128, 2.448], [8.296, 1.138, 8.511], [1.308, 0.826, 9.904], [7.758, 3.932, 8.406], [2.741, 4.651, 10.519], [10.443, 7.997, 4.773], [0.011, 8.047, 6.999], [4.315, 7.977, 3.657], [7.792, 9.07, 4.997], [10.476, 2.636, 4.893], [8.352, 7.674, 7.501]], "Te": [[3.931, 1.578, 1.646], [10.834, 3.93, 7.213], [2.486, 1.757, 8.791], [3.055, 9.362, 3.915], [6.637, 9.98, 3.855], [10.418, 1.033, 3.837], [2.449, 9.76, 11.136], [5.74, 0.574, 9.739], [3.588, 4.219, 4.801], [5.436, 7.954, 7.911], [9.98, 0.338, 8.195]], "Zr": [[0.47, 3.99, 3.836], [8.468, 2.852, 9.902], [4.708, 4.848, 10.98], [9.39, 8.83, 6.265], [8.696, 0.282, 0.786], [9.833, 6.671, 3.379], [8.321, 8.273, 9.674]]}}, "structure_relaxed_by_dft": {"cubic_cell_side_angstrom": 11.259, "positions_angstrom": {"Al": [[8.168, 8.672, 1.459], [8.118, 5.837, 7.81], [1.714, 4.031, 0.616], [9.961, 3.912, 1.131], [6.225, 1.926, 4.328], [3.142, 10.208, 7.077], [7.54, 5.802, 11.063], [1.93, 1.227, 5.553]], "Hf": [[1.873, 6.586, 1.965], [0.46, 8.555, 8.9], [6.858, 3.151, 1.702], [2.839, 5.713, 8.389], [0.493, 1.188, 0.567], [5.903, 3.773, 7.571], [11.011, 5.529, 9.925], [7.076, 4.705, 4.663], [1.065, 7.241, 5.485], [5.461, 6.635, 2.487]], "O": [[4.787, 3.238, 1.057], [4.449, 0.701, 11.178], [10.267, 3.46, 9.23], [9.794, 9.734, 8.744], [10.455, 0.089, 1.722], [1.689, 8.114, 3.51], [6.85, 4.096, 11.03], [1.362, 6.796, 9.296], [6.865, 5.076, 2.442], [6.367, 8.918, 9.233], [8.276, 9.807, 11.222], [9.63, 10.881, 6.455], [5.248, 5.503, 4.333], [9.25, 4.939, 11.114], [3.688, 0.328, 8.472], [1.428, 1.594, 7.244], [0.244, 5.044, 5.727], [7.529, 2.964, 3.625], [6.83, 0.367, 4.808], [3.907, 7.451, 8.921], [2.066, 2.84, 4.828], [7.085, 1.317, 10.954], [2.485, 8.908, 5.695], [0.76, 0.289, 4.586], [0.708, 5.804, 0.506], [3.973, 3.964, 6.64], [8.74, 2.607, 1.076], [10.078, 4.639, 2.678], [2.018, 11.06, 1.196], [4.758, 9.496, 7.135], [9.9, 5.508, 7.794], [0.188, 2.136, 2.601], [3.74, 5.929, 1.656], [5.561, 2.267, 8.974], [10.17, 7.296, 9.727], [7.952, 10.387, 2.464], [6.825, 5.385, 6.659], [0.629, 6.125, 3.637], [8.49, 6.02, 4.665], [1.842, 4.4, 2.343], [3.227, 0.119, 5.741], [1.07, 4.482, 8.334], [1.856, 9.704, 8.166], [0.652, 9.461, 10.757], [8.115, 7.394, 0.237], [5.833, 6.355, 0.401], [6.413, 2.958, 5.828], [9.661, 8.079, 2.129], [4.603, 2.818, 3.99], [9.963, 1.01, 10.626], [5.966, 1.409, 2.381], [4.753, 4.917, 8.931], [7.481, 6.34, 9.372], [2.384, 2.331, 0.688], [2.588, 8.293, 1.056], [2.501, 6.328, 6.567], [0.126, 3.282, 0.296], [6.775, 8.142, 2.452], [8.321, 1.138, 8.519], [1.303, 0.86, 9.909], [7.768, 3.939, 8.417], [2.734, 4.661, 10.543], [10.461, 8.008, 4.757], [11.243, 8.033, 7.004], [4.323, 8.017, 3.655], [7.793, 9.088, 4.987], [10.496, 2.615, 4.889], [8.363, 7.68, 7.511]], "Te": [[3.956, 1.588, 1.61], [10.843, 3.944, 7.237], [2.492, 1.76, 8.796], [3.042, 9.362, 3.934], [6.656, 10.007, 3.844], [10.45, 1.009, 3.842], [2.447, 9.744, 11.155], [5.751, 0.581, 9.723], [3.604, 4.222, 4.796], [5.426, 7.953, 7.916], [9.991, 0.335, 8.193]], "Zr": [[0.466, 3.977, 3.845], [8.477, 2.868, 9.913], [4.706, 4.877, 10.993], [9.39, 8.822, 6.251], [8.693, 0.292, 0.788], [9.836, 6.669, 3.377], [8.323, 8.29, 9.688]]}}, "run_times": ["melt and quench on the learned potential PET-MAD-S 1.6 (with VASP's single points, to correct its pressure), 6 runs (99 to 104 atoms): 3,908 to 11,947 s each on 4 vCPUs (AMD EPYC, Intel Xeon).", "r²SCAN+rVV10 relaxation in VASP, 6 runs (99 to 104 atoms): 443 to 2,697 s each on 16 vCPUs (AMD EPYC, Intel Xeon).", "r²SCAN response to a field in VASP, 4 runs (99 to 104 atoms): 1,181 to 5,553 s each on 16 vCPUs (AMD EPYC, Intel Xeon).", "r²SCAN+rVV10 force constants in VASP, 4 runs (99 to 104 atoms): 503 to 1,155 s each on 16 vCPUs (AMD EPYC).", "r²SCAN+rVV10 elastic constants in VASP, 6 runs (99 to 104 atoms): 784 to 2,146 s each on 16 vCPUs (AMD EPYC, Intel Xeon).", "HSE06 levels in VASP, 4 runs (99 to 104 atoms): 182 to 371 s each on 16 vCPUs (AMD EPYC, Intel Xeon).", "r²SCAN optical spectrum in VASP, 4 runs (99 to 104 atoms): 617 to 943 s each on 16 vCPUs (AMD EPYC, Intel Xeon)."]}